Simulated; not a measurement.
{"formula": "Tl2Ti(IO3)6", "space_group": "R-3", "property": "lattice thermal conductivity", "of": {"temperature_K": 600}, "method": {"name": "the phonons' Boltzmann equation with three-phonon, four-phonon and isotope scattering, and wave-like tunnelling between branches, on forces from r²SCAN", "program": "The DFT code, phono3py 4.13 and FourPhonon 1.3, with our own scripts for the force constants", "known_error": "In our tests near 300 K, some in PBEsol, crystals that were too anharmonic for this method or had imaginary modes came out at 0.3 to 4 times the measured value."}, "notes": ["Wavevectors q are in the reciprocal axes of the conventional cell.", "The vibrations are calculated without spin–orbit coupling, which can shift them with such heavy atoms.", "The remaining notes are on the crystal's structure and ground state.", "The gap in r²SCAN is typically 20 to 30% too narrow, by our tests."], "caution": "Some of these results are doubtful; see the notes after them.", "structure": {"cell": {"a": 11.468, "c": 11.441}, "sites": [["Tl", "6c", 0, 0, 0.3317], ["Ti", "3a", 0, 0, 0], ["I", "18f", 0.019, 0.4035, 0.7765], ["O", "18f", 0.0449, 0.5728, 0.361], ["O", "18f", 0.0571, 0.1542, 0.104], ["O", "18f", 0.0626, 0.5402, 0.1221]], "relaxed_in": "r²SCAN", "starting_structure": "a measured one from the Crystallography Open Database"}, "values": {"conductivity_W_per_m_K": null}, "ground_state": {"method": "r²SCAN", "program": "dft", "energy_above_hull_meV_per_atom": 0, "magnetic_order": "none"}, "notes_on_the_results": {"notes": ["The conductivity isn't settled, since at 600 K the calculated widths of its phonons are on average 9.1% of their frequencies, and we trust this perturbation theory only up to 8%. The fitted force constants give no imaginary phonon.", "The solution itself came to 0.80 W/(m K), as a mean over directions. That and the figures below may be far off, and count as no values. In our tests, crystals that were too anharmonic mostly came out at 0.4 to 0.9 times their measured conductivities, but CuI at 4 times. The force constants were fitted to the forces in 52 randomly displaced supercells, with Born charges found by perturbation theory with r²SCAN.", "By direction, the solution came to 0.82 W/(m K) in the plane of a and b, and 0.78 along c.", "The heat capacity is 2.39 MJ/(m³ K). In displacements as large as classical thermal motion's, the cubic forces are 22% of the harmonic ones. The strongest bonds set that figure, which says little of a loosely held atom. Over all the modes, most of which carry little heat, the phonons' widths are on average 9.1% of their frequencies. Four-phonon collisions make 24% of the scattering of those that carry the heat.", "Half of the heat is carried by phonons below 27 cm⁻¹, and nine tenths below 336, in a spectrum that reaches 842 and whose widest gap runs from 462 to 598. Half is carried by free paths of over 4.7 nm, in modes that hold 0.59% of the heat capacity. Half is carried by phonons that are faster than 1.5 km/s, and half by those that live longer than 3.4 ps. These medians follow whichever modes still carry the heat, so more scattering can raise them.", "By frequency, in steps of 100 cm⁻¹ from zero, the shares of the heat are 74, 9, 4, 5, 1, 0 and 3%, with 3% above 700. By branch, counted from the lowest at each wavevector, the first 6 carry 21, 21, 18, 0, 0 and 1%, and the other 75 together 38%.", "These are the 8 modes with the largest shares of the heat on this mesh of 375 wavevectors, each with its number of equivalent wavevectors, its frequency, speed and lifetime, and their joint share: branch 3 at q = (1/5, 0, 0), ×6, 22 cm⁻¹, 3.0 km/s, 8.0 ps, 7.7%; branch 2 at q = (1/5, 0, 0), ×6, 15 cm⁻¹, 2.0 km/s, 12 ps, 5.0%; branch 1 at q = (1/5, 0, 0), ×6, 11 cm⁻¹, 1.6 km/s, 13 ps, 3.6%; branch 3 at q = (0, 1/5, 1/5), ×6, 26 cm⁻¹, 2.6 km/s, 5.1 ps, 3.0%; branch 3 at q = (1/5, 0, 1/5), ×6, 26 cm⁻¹, 2.6 km/s, 4.7 ps, 2.8%; branch 3 at q = (0, 0, 1/5), ×2, 18 cm⁻¹, 2.9 km/s, 9.1 ps, 2.5%; branch 1 at q = (1/5, 0, 1/5), ×6, 16 cm⁻¹, 2.0 km/s, 7.3 ps, 2.5%; branch 2 at q = (1/5, 0, 1/5), ×6, 18 cm⁻¹, 1.9 km/s, 7.9 ps, 2.5%. The modes nearest Γ also stand for the longer waves that the mesh misses, so their shares, and those of the lowest frequencies, depend on the mesh. The four-phonon rates are sampled at random, so the lifetime and share of a mode that is scattered mostly that way can be far off.", "It would be 13% higher without four-phonon scattering, the same with one isotope of each element, and the same by relaxation times. Tunnelling between modes gives 66% of it, or 0.53 W/(m K), which is left out of the shares of the heat above. Our own correction for the longest sound waves, which phono3py's mesh samples poorly, gives 5% of the conductivity. In grains of 100 nm, whose walls scatter every phonon, it is 0.78 W/(m K), or 98% as much. That includes 0.53 W/(m K) of tunnelling, which was calculated again with the walls' scattering added to the modes' widths. Of the heat in those grains, tunnelling aside, half is carried below 31 cm⁻¹ and nine tenths below 353, and the lowest three branches carry 57%. With tunnelling, the conductivity within such a grain is 0.79 W/(m K) along a, 0.79 along b and 0.76 along c. Tunnelling isn't calculated again for the mean values without four-phonon scattering and with one isotope of each element, but is held at 0.53 W/(m K).", "By the fitted force constants, the lowest optical mode at Γ is 37 cm⁻¹, moving the atoms mostly perpendicular to c, with 94% of its kinetic energy on Tl; and the lowest mode of the waves that double the cell, at q = (0, 1/2, 1), is 31 cm⁻¹, moving the atoms mostly along c, with 95% of its kinetic energy on Tl. Under 40 cm⁻¹ the fit can be off by tens of cm⁻¹, and can hide a weak instability. A mode can be low because its atoms are heavy, so these shares needn't show which atom is held most loosely.", "At 600 K its phonons are strongly damped. Heat then also shifts their frequencies, which is left out, and can change the value by a third or more.", "A separate calculation of its harmonic spectrum, by frozen waves, found no imaginary mode at its own wavevectors."]}, "run_times": {"this_property": ["Drawing of randomly displaced supercells: 2 s on 4 vCPUs (AMD EPYC).", "r²SCAN single point, 56 runs: from 10 s (81 atoms, 4 k-points) to 2.5 min (135 atoms, 4 k-points) on 16 vCPUs, summing to 25 min.", "r²SCAN DFPT permittivity and Born charges with their ground state (27 atoms, 54 k-points, further k-points of its own for the field's response): 23 s on 16 vCPUs (AMD EPYC).", "phono3py and FourPhonon, phonon Boltzmann transport with three-phonon scattering and randomly sampled four-phonon processes, after a fit of force constants to given forces (27 atoms, 375 three-phonon q-points): 7.3 min on 16 vCPUs (AMD EPYC).", "Together these used 8.8 vCPU-hours."]}}